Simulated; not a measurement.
{"formula": "ZnNiF4", "space_group": "P-1", "property": "magnetic ordering temperature, exchange couplings and magnons", "method": {"name": "r²SCAN+U (U = 2.4 eV on Ni) fit to collinear orders' energies, with a classical Monte Carlo", "program": "The DFT code and UppASD 6.0.2", "known_error": "On oxides and fluorides with a U it was mostly too low, and came within a quarter of the measured ordering temperature for 7 of 9 in our first test but only 1 of 11 in a second, where it gave 0.1 to 2 times the measured one, and it was far too high for a ferromagnetic iodide."}, "notes": ["The couplings are from the energies of collinear orders, with the relaxed crystal held. 28 runs were made, in cells of up to 24 atoms. The k-meshes have 36 to 72 points.", "The magnons are from linear spin-wave theory without anisotropy.", "The Curie–Weiss temperature is much rougher than an ordering temperature, and can have the wrong sign where couplings compete.", "A coupling's neighbours are the number of such pairs that an atom of its first site has, on average.", "With the same couplings, quantum spins S would have mean-field and Curie–Weiss temperatures (S + 1)/S times as large as these classical ones.", "With a U the couplings and magnons may still be too strong. Classical spins order too low, which can hide that in the temperature.", "An element's sites are numbered as they come in the structure.", "The remaining notes are on the crystal's structure and ground state.", "In our tests on five chlorides and bromides, the gap in r²SCAN with a U was up to 1.5 eV too narrow. We have tested no fluoride, whose gap may be several eV too narrow.", "r²SCAN+U can choose the wrong magnetic order, or give one to a crystal that really has none."], "caution": "Some of these results are doubtful; see the notes after them.", "structure": {"cell": {"a": 4.914, "b": 5.459, "c": 5.611, "alpha": 71.86, "beta": 71.67, "gamma": 90.05}, "sites": [["Zn", "2i", 0.2469, 0.682, 0.5204], ["Ni", "1a", 0, 0, 0], ["Ni", "1e", 0.5, 0.5, 0], ["F", "2i", 0.1754, 0.4412, 0.3162], ["F", "2i", 0.1882, 0.9725, 0.2565], ["F", "2i", 0.2881, 0.786, 0.8165], ["F", "2i", 0.331, 0.3274, 0.7678]], "relaxed_in": "r²SCAN+U (U = 2.4 eV on Ni)", "starting_structure": "a calculated one from the Alexandria database"}, "values": {"neel_temperature_K": 6.8, "mean_field_temperature_K": 16, "curie_weiss_temperature_K": -18, "model_keeps_the_order": true, "magnon_bandwidth_meV": 4.5, "fastest_magnon_speed_km_per_s": 2.2, "slowest_magnon_speed_km_per_s": 0.48, "mean_spins_with_what_they_induce_μB": {"Ni1": 2.0, "Ni2": 2.0}, "chief_couplings": [{"pair": "Ni1–Ni2", "distance_Å": 3.67, "neighbours": 2, "spins": "opposed", "J_meV": -1.86}, {"pair": "Ni1–Ni2", "distance_Å": 3.67, "neighbours": 2, "spins": "opposed", "J_meV": -0.18}, {"pair": "Ni1–Ni2", "distance_Å": 6.64, "neighbours": 2, "spins": "parallel", "J_meV": -0.04}, {"pair": "Ni1–Ni1", "distance_Å": 4.91, "neighbours": 2, "spins": "parallel", "J_meV": -0.03}, {"pair": "Ni1–Ni1", "distance_Å": 5.46, "neighbours": 2, "spins": "parallel", "J_meV": -0.14}, {"pair": "Ni1–Ni1", "distance_Å": 5.61, "neighbours": 2, "spins": "opposed", "J_meV": -0.08}, {"pair": "Ni1–Ni1", "distance_Å": 7.0, "neighbours": 2, "spins": "opposed", "J_meV": -0.03}, {"pair": "Ni2–Ni2", "distance_Å": 5.46, "neighbours": 2, "spins": "parallel", "J_meV": -0.02}, {"pair": "Ni2–Ni2", "distance_Å": 6.19, "neighbours": 2, "spins": "opposed", "J_meV": -0.25}]}, "ground_state": {"method": "r²SCAN+U", "program": "dft", "energy_above_hull_meV_per_atom": 93, "magnetic_order": "antiferromagnetic"}, "notes_on_the_results": {"notes": ["They are fitted to E = −Σ J e·e over pairs of unit vectors, so a positive J favours parallel spins. There are 16 couplings, out to 7.0 Å, which take in those of longer bonds. Of the couplings, 7 are too small to tell from none, and taken as none. The fit has no separate term for one bond within that reach, at 6.77 Å, so its coupling is either missing or taken in by others. The fit misses the energies by 0.01 meV per spin, where those energies span 4.5 meV per spin.", "All of one atom's couplings add up to: Ni1 +3.87, Ni2 +4.47 meV. In such a sum each counts as positive where it favours this order. In the model, parallel spins lie 4.4 meV per spin above this order, with the structure held.", "In the model this order is stable against every small turn, so no spiral, canting or other order lies lower."]}, "run_times": {"this_property": ["r²SCAN+U single point, 26 runs (24 atoms, spin-polarised): from 10 s (36 k-points) to 41 s (40 k-points) on 16 vCPUs, summing to 8.0 min.", "r²SCAN+U single point, 2 runs (12 atoms, 72 k-points, spin-polarised): 34 to 36 s each on 4 vCPUs (Intel Xeon).", "UppASD, classical Heisenberg Monte Carlo temperature scan with the model's ground state and spin waves (4 spins and 24 couplings per cell, supercells of some thousands of spins): 43 s on 16 vCPUs (AMD EPYC).", "Together these used 2.4 vCPU-hours."]}}